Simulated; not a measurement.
{"property": "core-level binding energies and their shifts (XPS)", "surface": "bare Ir(111)", "species": "GaMe3 (trimethylgallium), after a reaction on the surface. It is split into CH3Ga (bonded to the surface's Ir) and 2 × CH3 (bonded to the surface's Ir). Within the adsorbate 2 Ga–C bonds opened.", "structure_from": "r²SCAN+rVV10 in our DFT code relaxed it, after a search with a learned potential. That search was for the whole adsorbate and met this product on the way, so other products may lie lower, and the barrier to it wasn't calculated. In that functional it lies at -3.21 eV from the clean slab and the free adsorbate.", "series": ["Core levels of the products of the adsorption of compounds of Ga on bare Ir(111), changing the ligands", "Core levels of the products of the adsorption of the compounds MMe3 on bare Ir(111), changing the central atom M", "Core levels of the products of the adsorption of GaMe3 on the close-packed faces of bare metals, changing the metal"], "slab": "The slab was cut from the bulk crystal, with 4 atomic layers. The lowest 2 are held at the bulk's places. Here its cell has 64 Ir, Ga, 3 C and 9 H in all, on 1.02 nm², which makes 0.98 of the added species per nm².", "definition": "A binding energy is the energy that takes one electron out of that atom's core shell, with the other electrons relaxed and the nuclei held, as in the main line of an X-ray photoelectron spectrum (XPS). It counts from the Fermi level. For a shift from a gas, the clean face's work function is added. A shift is this line less the other, so that a positive one is a higher binding energy. Its initial-state part is the change in the depth of the shell's Kohn–Sham level without a hole, and its final-state part is the rest, which is negative where the hole is better screened. Satellites, multiplets and vibrations are left out.", "method": "Plane-wave PAW DFT in VASP 6.6.1, in r²SCAN, RPBE and PBEsol, all on that one structure, with a cutoff of 450 eV, real-space projectors, Gaussian smearing of 0.15 eV, a shifted 3×3 mesh, and the Coulomb kernel cut off across the vacuum. The PAW files are Ir, Ga_d, C and H. Each energy is the difference of two self-consistent total energies, with and without the hole (ΔSCF). The hole is spherical and has no spin, and the rest of the core is frozen. The runs have no spin. The electron goes to the Fermi level. Our own classical correction, for a charge and its mirror image with the calculated dipole, takes out the repulsion of the hole's periodic images. Charges are Bader's, from critic2, and count the hole's own. They're only a rough guide to a shift, since a hole makes its atom's basin swell, and the border between two atoms of one element moves easily. So a species' gain of Bader electrons overstates what the hole draws from the slab, most of all where its atom is bonded to the surface. A bond here is a distance within about 0.4 Å of the sum of two covalent radii.", "scale": "The calculation gives only differences, so each functional is made to match one measured line of each element, which no shift depends on: Ga 2p3/2 at 1116.4 eV from the Fermi level in gallium (as given by the X-Ray Data Booklet); C 1s at 290.84 eV in CH4 gas (as given by Wang and Chong, 2025); Ir 4f7/2 at 60.8 eV from the Fermi level in iridium (as given by the X-Ray Data Booklet).", "known_errors": "Our lab check was on faces of metals, clean and with atoms or small molecules. r²SCAN missed 19 measured shifts of the substrate's own top atoms by 0.07 eV on average, or 20% of their mean size (RPBE by 0.06 eV and PBEsol by 0.06 eV), and by 0.1 at most, and had the right sign in 15 of the 15 of 0.2 eV or more. It missed 34 binding energies by 0.20 eV on average, or 0.05% (RPBE by 0.26 eV and PBEsol by 0.27 eV), and by 0.7 at most. In a change of those from one species or surface to another it missed by 0.29 eV, or 23% of the changes' mean size. That met our own marks. It had no case like this one, with such a species on this sort of substrate, so these values' errors may be larger. The scale of Ga is set in a metallic crystal, and carries over to other materials less well. On such scales r²SCAN's binding energies of gases were off from measurements by -0.1 to +0.1 eV for Sn, -1.2 to -0.3 eV for Ti, -1.1 to -0.3 eV for Cr, +0.3 to +0.4 eV for Fe and +0.2 to +0.9 eV for Co (at most 0.3%), and no other element was tested. A distance between such a line and another element's has that error too, and shifts between like compounds should be surer. On the molecules by which we chose the PAW files, r²SCAN's shifts differed on average from those of all-electron PySCF, whose whole core relaxes, by 0.04 eV for Ga (2%; 4 molecules; 0.29 eV in the final-state part alone) and 0.05 eV for C (1%; 10 molecules; 0.03 eV in the final-state part alone). No all-electron calculation has tested the frozen core of Ir. In tests on Al, Cu or Ru, a line moved by 0.02 eV on average and 0.07 at most with the holes twice as far apart, at the same coverage (6 holes, in PBEsol); by 0.01 eV on average and 0.02 at most with a finer k-mesh (6 holes, in PBEsol); by 0.04 eV on average and 0.14 at most with a cutoff of 600 eV and exact projectors (6 holes, in r²SCAN). At the top of a tall species the holes' distance moved one by 0.11 eV. No thicker slab of a metal was tested. No shift of a surface species from a free molecule was checked against measurements, and such a one also has the error of the face's vacuum level. The lines are for this coverage, and include the field of the species in the other cells. In three PBEsol tests outside metals, a quarter of the coverage moved a line by 0.14 to 0.37 eV, or 14 to 27% of the species' change to the vacuum level. A line also depends on its structure: bonds 0.02 Å shorter moved one molecule's Hf 4f by 0.22 eV.", "substrate": {"about": "Its own lines are of a hole in a supercell of 64 atoms of the bulk crystal, at the slab's calculated lattice. The scales' crystals have lattices of their own, so even a pure metal's line can differ a little from the one that sets its scale.", "binding_energy_eV": {"Ir 4f7/2": {"r²SCAN": 60.81, "RPBE": 60.81, "PBEsol": 60.81}}, "clean_face's_work_function_eV": {"r²SCAN": 5.56, "RPBE": 5.35, "PBEsol": 5.64}, "work_function_with_the_species_in_r²SCAN_eV": 4.79}, "lines": [{"line": "Ga 2p3/2", "atom": "Ga1", "which_is": "Ga in CH3Ga, bonded to C, and to 3 Ir of the surface", "atoms_like_it_with_itself": 1, "bond_lengths_ang": {"C": [1.94], "surface Ir": [2.49, 2.52, 2.53]}, "height_over_the_clean_face's_outermost_heavy_atom_ang": 2.0, "binding_energy_eV": {"r²SCAN": 1116.11, "RPBE": 1116.13, "PBEsol": 1116.11}, "shifts": [{"from": "free GaMe3's Ga bonded to 3 C", "eV": {"r²SCAN": -1.49, "RPBE": -1.52, "PBEsol": -1.31}, "initial-state_part_in_r²SCAN_eV": 1.75, "final-state_part_in_r²SCAN_eV": -3.24}], "in_r²SCAN": {"bader_charge_without_and_with_the_hole_e": [0.9, 0.87], "species'_gain_of_bader_electrons_with_the_hole": 1.0, "correction_for_the_hole's_images_already_included_eV": 0.0}}, {"line": "C 1s", "atom": "C2", "which_is": "C in CH3, bonded to 3 H, and to Ir of the surface", "atoms_like_it_with_itself": 2, "bond_lengths_ang": {"H": [1.09, 1.09, 1.09], "surface Ir": [2.11]}, "height_over_the_clean_face's_outermost_heavy_atom_ang": 2.2, "binding_energy_eV": {"r²SCAN": 282.68, "RPBE": 282.8, "PBEsol": 282.8}, "shifts": [{"from": "free GaMe3's C bonded to 3 H and Ga", "eV": {"r²SCAN": -1.34, "RPBE": -1.41, "PBEsol": -1.23}, "initial-state_part_in_r²SCAN_eV": 1.51, "final-state_part_in_r²SCAN_eV": -2.85}], "in_r²SCAN": {"bader_charge_without_and_with_the_hole_e": [-0.22, -1.09], "species'_gain_of_bader_electrons_with_the_hole": 0.74, "range_of_the_like_atoms'_initial-state_shifts_from_this_one_eV": [0.0, 0.06], "correction_for_the_hole's_images_already_included_eV": -0.02}}, {"line": "C 1s", "atom": "C3", "which_is": "C in CH3Ga, bonded to 3 H and Ga", "atoms_like_it_with_itself": 1, "bond_lengths_ang": {"H": [1.09, 1.09, 1.09], "Ga": [1.94]}, "height_over_the_clean_face's_outermost_heavy_atom_ang": 3.9, "binding_energy_eV": {"r²SCAN": 283.53, "RPBE": 283.64, "PBEsol": 283.63}, "shifts": [{"from": "free GaMe3's C bonded to 3 H and Ga", "eV": {"r²SCAN": -0.48, "RPBE": -0.57, "PBEsol": -0.4}, "initial-state_part_in_r²SCAN_eV": 1.64, "final-state_part_in_r²SCAN_eV": -2.12}], "in_r²SCAN": {"bader_charge_without_and_with_the_hole_e": [-0.42, -1.2], "species'_gain_of_bader_electrons_with_the_hole": 0.79, "correction_for_the_hole's_images_already_included_eV": -0.14}}, {"line": "Ir 4f7/2", "atom": "Ir4", "which_is": "surface Ir bonded to 9 Ir, and to C of the species", "atoms_like_it_with_itself": 2, "bond_lengths_ang": {"Ir": "2.70 to 2.78", "species C": [2.11]}, "height_over_the_clean_face's_outermost_heavy_atom_ang": 0.1, "binding_energy_eV": {"r²SCAN": 60.49, "RPBE": 60.5, "PBEsol": 60.5}, "shifts": [{"from": "the substrate's own line", "eV": {"r²SCAN": -0.32, "RPBE": -0.31, "PBEsol": -0.31}, "initial-state_part_in_r²SCAN_eV": -0.42, "final-state_part_in_r²SCAN_eV": 0.1}], "in_r²SCAN": {"bader_charge_without_and_with_the_hole_e": [0.08, -0.1], "correction_for_the_hole's_images_already_included_eV": 0.0}}, {"line": "Ir 4f7/2", "atom": "Ir5", "which_is": "surface Ir bonded to 9 Ir, and to Ga of the species", "atoms_like_it_with_itself": 3, "bond_lengths_ang": {"Ir": "2.66 to 2.78", "species Ga": [2.52]}, "height_over_the_clean_face's_outermost_heavy_atom_ang": 0.0, "binding_energy_eV": {"r²SCAN": 60.3, "RPBE": 60.31, "PBEsol": 60.32}, "shifts": [{"from": "the substrate's own line", "eV": {"r²SCAN": -0.51, "RPBE": -0.5, "PBEsol": -0.49}, "initial-state_part_in_r²SCAN_eV": -0.57, "final-state_part_in_r²SCAN_eV": 0.06}], "in_r²SCAN": {"bader_charge_without_and_with_the_hole_e": [-0.22, -0.35], "correction_for_the_hole's_images_already_included_eV": 0.0}}], "agreement_of_the_functionals": {"shifts_whose_sign_they_agree_on": 5, "shifts_whose_sign_they_disagree_on": 0, "their_mean_span": "0.12 eV, or 14% of the shifts' mean size"}, "clean_face's_top_atoms'_binding_energies_in_r²SCAN_eV": ["Ir bonded to 9 Ir, 0.0 Å deep: 60.34", "Ir bonded to 12 Ir, 2.2 Å deep: 60.96"], "structure": {"about": "In Å, with z along the outward normal. The atoms with lines are numbered, and the rest of the species and the slab's nearest atoms follow.", "cell_ang": [[10.844, 0.0, 0.0], [-5.422, 9.391, 0.0], [0.0, 0.0, 21.0]], "atoms": ["Ga1 0.00 0.00 0.00", "C2 2.78 3.15 0.25", "C3 0.03 0.05 1.94", "Ir4 2.79 -1.60 -1.84", "Ir5 0.04 -1.62 -1.93", "H 1.76 3.31 0.62", "H 3.16 2.20 0.63", "H 3.42 3.96 0.60", "H 0.79 -0.62 2.32", "H -0.95 -0.24 2.32", "H 0.25 1.07 2.26", "C 2.96 -1.70 0.27", "H 2.10 -2.24 0.67", "H 2.98 -0.68 0.67", "H 3.87 -2.21 0.56", "Ir 2.77 3.11 -1.86", "Ir -1.35 0.79 -1.94", "Ir 1.42 0.78 -1.95", "Ir -1.31 -3.92 -1.99", "Ir 1.39 -3.94 -1.98", "Ir 5.49 -1.58 -1.99", "Ir 4.12 -3.95 -1.99", "Ir 0.05 -3.15 -4.16", "Ir -1.29 -0.80 -4.14", "Ir 1.41 -0.80 -4.11", "Ir 4.12 0.77 -1.99", "Ir -2.68 -1.59 -1.97", "Ir 4.10 -0.80 -4.13", "Ir 2.76 -3.13 -4.13", "Ir 5.45 -6.27 -1.98", "Ir -4.02 -3.92 -1.98", "Ir 0.06 -6.28 -1.98"]}, "run_times": ["the ground state of a slab in VASP, in PBEsol and then RPBE and then r²SCAN (77 atoms): 3,191 s on 16 vCPUs (AMD EPYC).", "a core hole of a slab in VASP, in PBEsol and then RPBE and then r²SCAN, 5 runs (77 atoms): 1,374 to 3,347 s each on 16 vCPUs (AMD EPYC)."]}